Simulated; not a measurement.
{"formula": "YAu5", "space_group": "Cm", "property": "optical response and colour of a metal", "method": {"name": "r²SCAN", "program": "dft", "known_error": "In our tests on 21 metals, its reflectance near 633 nm missed the measured one by 4 percentage points in the median, but by 19 to 28 in copper, TiN and AuAl₂, and in an earlier test by 38 in VN."}, "notes": ["The spectrum is that of independent particles, without local fields or spin–orbit coupling. The free electrons' damping isn't calculated, but taken as 0.1 eV. The transitions between bands are smeared by 0.1 eV, and their lifetimes, which would smooth peaks and dips, are left out.", "A reflectance is a flat surface's at normal incidence, and the colour is that of its mirror reflection in daylight. They and ε are means over polarisations. The film is free-standing and has that mean ε, and the sunlight is AM1.5G. The sphere is far smaller than the wavelength, and a value for a range is a mean over photon energy. The dip is the lowest clear local minimum from 390 to 750 nm, and its place is only rough.", "r²SCAN puts the filled d bands of Au too high, so any transitions from them begin too low, in a true metal by some tenths of an eV.", "The lowest plasmon is taken as the first energy at which ε₁ rises through zero with an ε₂ under 2, or under 5 if that zero is sharp."], "values": {"unscreened_plasma_energy_of_free_electrons_eV": 3.71, "least_unscreened_plasma_energy_over_polarisations_eV": 3.58, "polarisation_of_plasmon_and_onset": "none, as they are those of the mean ε", "lowest_plasmon_eV": null, "interband_onset_eV": null, "reflectance_percent": {"450 nm": 58, "550 nm": 55, "633 nm": 53, "650 nm": 53}, "permittivity_at_633_nm": {"ε1": -1.1, "ε2": 17}, "dip_in_reflectance": {"wavelength_nm": 620, "reflectance_percent": 52}, "interband_ε2": {"0.5 eV": 137, "0.75 eV": 49, "1 eV": 22, "1.25 eV": 17, "1.5 eV": 20, "2 eV": 17, "3 eV": 9.4, "5 eV": 6.0}, "plasmonic_quality_−ε1/ε2_at_633_nm": 0.07, "colour_CIELAB": {"L*": 79, "a*": -1, "b*": -2, "C*": 3}, "sunlight_absorbed_by_an_opaque_piece_percent": 38, "daylight_through_a_10_nm_film_percent": 24, "width_of_hyperbolic_range_eV": 0.0, "absorption_of_a_small_sphere_in_water_um2_per_um3": {"400 to 700 nm": 18, "700 to 1350 nm": 6.4}, "mean_interband_ε2_from_800_to_2500_nm": 39}, "structure": {"cell": {"a": 9.481, "b": 5.46, "c": 5.476, "beta": 124.56}, "sites": [["Y", "2a", 0, 0, 0], ["Au", "2a", 0.2423, 0, 0.7438], ["Au", "2a", 0.5946, 0, 0.3223], ["Au", "2a", 0.6424, 0, 0.8681], ["Au", "4b", 0.3696, 0.25, 0.3948]], "relaxed_in": "r²SCAN", "starting_structure": "a calculated one from the Alexandria database"}, "ground_state": {"method": "r²SCAN", "program": "dft", "energy_above_hull_meV_per_atom": 50, "magnetic_order": "none"}, "notes_on_the_results": {"notes": ["The free electrons' plasma energy is 3.71 eV (3.9 at 47° from a, 3.6 along b and 3.6 at 12° from c). The mean ε₁ first rises through zero at 4.80 eV, but with an ε₂ of 5.8 that is too damped to count as a plasmon. The mean ε has no plasmon up to 23 eV.", "Up to 8 eV, the mean ε₂ of the transitions between bands has a local peak of 7.2 at 5.5 eV. It is already over 1 at 0.3 eV, the lowest energy that is looked at, so no onset is given.", "At 633 nm, depending on the polarisation, the reflectance runs from 52 to 54%, a contrast of 2 points.", "The absorption of a small sphere of it in water has no strong, clear peak between 0.5 and 5 eV, but rises to 61 μm² per μm³ by 5 eV. The sphere's plasmon needs ε₁ near −3.5 and a small ε₂.", "From 1.99 eV to 2.10 eV, ε₁ is negative for one polarisation and positive for another, and that is the widest of several such stretches. But to count as hyperbolic it has to be larger in size than ε₂ in both, and no such range is 0.05 eV wide. Within that stretch it comes nearest at 2.04 eV, where ε is −1.4 + 18i at 9° from a and 0.57 + 18i along b."]}, "run_times": {"this_property": ["r²SCAN single point with independent-particle optics (6 atoms, 8×8×8 k-mesh, 94 bands, k·p interpolation between the k-points): 3.8 min on 4 vCPUs (Intel Xeon)."]}}